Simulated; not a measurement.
{"formula": "Ti2Ni2InSb", "space_group": "I-42d", "property": "relaxed structure and formation energy", "method": {"name": "r²SCAN", "program": "dft", "known_error": "On alloys and other crystals with few anions or none in our tests, it missed measured formation enthalpies by 0.05 eV per atom and volumes by 1.5% on average. Its competing phases and elements may have used one too. Put on one zero, their energies agreed within 0.13 meV per atom in nine of ten, but about one magnetic run in fifty ended in another state."}, "notes": ["A learned potential took the relaxation's first steps, and DFT finished it. No distortion of lower symmetry was looked for, except any that an order of spins or orbitals brings, so the crystal may be unstable against one.", "The values with spin–orbit coupling rest on a further run, with no atom moved. All the others leave it out.", "The hull is built from a list of measured and predicted phases of these elements, in the same method. Most of those were relaxed by a learned potential and then loosely by DFT, which in a few left the potential's cell as it was.", "In our tests the cohesive energies of 22 transition metals missed by 0.4 eV per atom on average, and a compound carries its elements' errors in proportion.", "In an intermetallic compound, boride, carbide or silicide of a transition metal, the gap in r²SCAN can be too wide as well as too narrow."], "caution": "Some of these results are doubtful; see the notes after them.", "structure": {"cell": {"a": 5.901, "c": 11.818}, "sites": [["Ti", "8c", 0, 0, 0.2461], ["Ni", "8d", 0.2599, 0.25, 0.125], ["In", "4a", 0, 0, 0], ["Sb", "4b", 0, 0, 0.5]], "relaxed_in": "r²SCAN", "before_relaxation": {"source": "a calculated one from the Open Quantum Materials Database", "space_group": "I-42d", "cell": {"a": 5.926, "c": 11.889}, "sites": [["Ti", "8c", 0, 0, 0.2462], ["Ni", "8d", 0.2595, 0.25, 0.125], ["In", "4a", 0, 0, 0], ["Sb", "4b", 0, 0, 0.5]]}}, "values": {"formation_energy_eV_per_atom": -0.549, "energy_above_hull_meV_per_atom": 0, "cohesive_energy_eV_per_atom": 4.49, "band_gap_eV": 0.53, "gap_is_direct": true, "least_direct_gap_eV": 0.53, "density_g_per_cm3": 7.26, "volume_Å3_per_atom": 17.15, "magnetic_order": "none", "formation_energy_with_spin_orbit_eV_per_atom": -0.549, "band_gap_with_spin_orbit_eV": 0.53, "least_direct_gap_with_spin_orbit_eV": 0.53, "dimensions_of_bonding": 3, "is_polar": false, "nearest_neighbours_Å": {"Ni–Sb": 2.52, "Ti–Ni": 2.55, "Ni–In": 2.59}, "neighbours": {"Ti": "4 Ni (2 at 2.55 and 2 at 2.56 Å), 3 In (1 at 2.91 and 2 at 2.95 Å) and 3 Sb (2 at 2.95 and 1 at 3.00 Å)", "Ni": "2 Sb at 2.52 Å, 4 Ti (2 at 2.55 and 2 at 2.56 Å) and 2 In at 2.59 Å", "In": "4 Ni at 2.59 Å and 6 Ti (2 at 2.91 and 4 at 2.95 Å)", "Sb": "4 Ni at 2.52 Å and 6 Ti (4 at 2.95 and 2 at 3.00 Å)"}, "lowest_mixture_of_other_formulas": [{"formula": "Ti3Ni4Sb4", "space_group": "I-42m", "share_of_atoms": 0.446, "formation_energy_eV_per_atom": -0.629, "structure_is_from": "OQMD"}, {"formula": "Ti2Ni2In", "space_group": "P4_2/mnm", "share_of_atoms": 0.425, "formation_energy_eV_per_atom": -0.444, "structure_is_from": "the Materials Project"}, {"formula": "Ti2In5", "space_group": "P4/mbm", "share_of_atoms": 0.114, "formation_energy_eV_per_atom": -0.251, "structure_is_from": "the Materials Project"}, {"formula": "Ti10NiSb5", "space_group": "I422", "share_of_atoms": 0.014, "formation_energy_eV_per_atom": -0.568, "structure_is_by_analogy": true}], "energy_above_that_mixture_meV_per_atom": -43}, "notes_on_the_results": {"notes": ["With a gap as narrow as this crystal's, r²SCAN can put the wrong valley lowest, as it does in Ge.", "The formation energy is relative to ω-Ti (lower in r²SCAN than its usual form), ferromagnetic fcc Ni, tetragonal In and rhombohedral Sb.", "An estimate puts this formula's other structure higher. It rests on a stored DFT result in the DFT code's r²SCAN. The nearest is in space group P-4m2, and is estimated to lie about 5 meV per atom higher.", "The relaxed crystal is itself among the listed phases, one from OQMD.", "No moments survive from a start with parallel spins.", "The band gap is direct, at Γ."]}, "run_times": {"relaxation_and_ground_state": ["The learned potential PET-OMat, first guess at the structure, which DFT may not use (12 atoms): 10 s on 4 vCPUs (AMD EPYC).", "r²SCAN single point, 4 runs (12 atoms): from 11 s (75 k-points) to 27 s (75 k-points, spin-polarised) on 4 vCPUs (AMD EPYC), summing to 89 s.", "r²SCAN relaxation (12 atoms, 5×5×5 k-mesh, 5 steps): 24 s on 4 vCPUs (AMD EPYC).", "r²SCAN single point with band energies, 2 runs (12 atoms, 147 k-points): 17 s (bands at 7 k-points) and 40 s (bands at 70 k-points) on 4 vCPUs (AMD EPYC).", "r²SCAN+SOC single point with band energies (12 atoms, 75 k-points, bands at 9 k-points): 19 s on 16 vCPUs (AMD EPYC).", "Together these used 17 vCPU-minutes."]}}